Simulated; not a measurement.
{"formula": "Ag2MnBr6", "space_group": "Pnnm", "property": "magnetic ground state among collinear orders", "method": {"name": "r²SCAN+U+rVV10 (U = 1.7 eV on Mn)", "program": "dft", "known_error": "On oxides and halides with a U in our tests, it told rightly whether a magnet has a net moment or is an antiferromagnet in 158 of 184, missed measured ordered moments by 0.3 μB on average, and gave an order to 10 of 11 that really have none. Its competing phases and elements may have used any of our builds. Put on one zero, their energies agreed within 0.13 meV per atom in nine of ten, but about one magnetic run in fifty ended in another state."}, "notes": ["The moments are spins alone, and a site's is that within a sphere whose radius is about 0.4 of its atom's shortest bond.", "A label such as Br1 counts that element's sites, in the structure's order.", "The polarisation is averaged over about 0.1 eV.", "Moments that are too large can reverse the polarisation's sign, as they do in iron."], "caution": "Some of these results are doubtful; see the notes after them.", "values": {"magnetic_order": "ferrimagnetic", "kind_of_order_is_decided_in_this_method": true, "net_moment_μB_per_formula_unit": 3.02, "magnetisation_T": 0.15, "site_moments_μB": {"Ag": -0.27, "Mn": 4.41, "Br1": -0.14, "Br2": -0.16}, "spin_polarisation_at_fermi_level_percent": 70, "list_of_orders": [{"order": "parallel spins on Mn with Ag opposed", "energy_meV_per_magnetic_atom": 0}, {"order": "spins opposed in none of the Mn–Mn pairs at 6.14 Å, none at 6.75 Å and half at 7.35 Å", "energy_meV_per_magnetic_atom": 45}, {"order": "spins opposed in none of the Mn–Mn pairs at 6.14 Å, all at 6.75 Å and half at 7.35 Å", "energy_meV_per_magnetic_atom": 46}, {"order": "spins opposed in none of the Mn–Mn pairs at 6.14 Å, none at 6.75 Å and all at 7.35 Å", "energy_meV_per_magnetic_atom": 59}, {"order": "spins opposed in all of the Mn–Mn pairs at 6.14 Å, all at 6.75 Å and half at 7.35 Å", "energy_meV_per_magnetic_atom": 69}]}, "structure": {"cell": {"a": 6.141, "b": 6.751, "c": 11.526}, "sites": [["Ag", "4e", 0, 0, 0.1715], ["Mn", "2c", 0, 0.5, 0], ["Br", "4g", 0.2441, 0.1781, 0], ["Br", "8h", 0.2453, 0.6674, 0.1608]], "relaxed_in": "r²SCAN+U+rVV10 (U = 1.7 eV on Mn)", "starting_structure": "a calculated one from the Alexandria database"}, "ground_state": {"method": "r²SCAN+U+rVV10", "program": "dft", "energy_above_hull_meV_per_atom": 38}, "notes_on_the_results": {"notes": ["By their coarse meshes of k-points, the list's energies can be several meV off.", "This is the lowest state found from 14 collinear starts. The list's distances and energies, per Mn, are from rougher runs with fewer k-points, on the structure relaxed from parallel spins. With the two compared states relaxed and with the full k-points, the best other state whose large spins aren't parallel lies 12.4 meV per Mn higher. The best other state turns over less often than the simplest orders do, as with two layers up and two down, or unevenly, as with one spin in four. Against parallel spins, the lowest of the simplest lies at +45 meV per Mn in the rougher runs. The list leaves out further states, from +58 up.", "The best other state has relaxed into a structure that differs from the ground state's by a strain of up to 2.1% and shifts of up to 0.09 Å. A start with parallel spins that is relaxed from there reaches no clearly lower form.", "The electrons with a U may settle in several states, and this is the lowest that a search found in this cell.", "The minority spin has a gap of 3.47 eV, with the Fermi level within 0.05 eV of its lower edge.", "The crystal comes out as a metal with its U, which suits insulators: a U favours moments, and an order of charges or orbitals that would open a gap can be missed."]}}